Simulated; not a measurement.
{"series": "RuF3*, on the clean faces of conductors", "what_changes": "the face", "about": "These values are gathered from the members' own records, and the series may have further members that aren't given here. A pair of members is compared in the methods that have both. The methods disagree on it if two put it in opposite orders, each by more than any stated margin, and it's otherwise too close to tell if one is within that margin. Signs are counted likewise. A percentage is null where the mean size is within the margin. Agreement between methods doesn't show that they're right.", "quantities": [{"quantity": "the energy of RuF3(g) → RuF3*, in eV", "methods_and_checks": ["Plane-wave PAW DFT. rev-vdW-DF2 made the structures and vibrations, from starts that learned potentials proposed, and r²SCAN+rVV10, optB88-vdW and RPBE are single points on those structures. optB88-vdW is close kin to rev-vdW-DF2, so their agreement shows little, and RPBE has no dispersion, so it binds large fragments too weakly. A star marks what is adsorbed. Each fragment is alone in its cell on a clean face, where a film that grows is crowded and rough. Energies are electronic, with no zero-point energy unless they say so. Against 9 binding energies of H, O and small molecules on Ru, Rh and Ir, derived from measurements, the mean absolute error was 0.33 eV (29% of the mean size) in rev-vdW-DF2, 0.49 (43%) in r²SCAN+rVV10, 0.33 (29%) in optB88-vdW and 0.29 (25%) in RPBE. In rev-vdW-DF2, all of them were too strong. RPBE's error is mostly that of NH₃ and two alkanes, which it binds too weakly or not at all. In rev-vdW-DF2, 7 differences between them of over 0.2 eV (0.61 on average) were 25% off, and 100% had the right sign. So rev-vdW-DF2 missed our pass mark (0.2 eV and 25%, with differences under 50% off and 85% right in sign). Trends between faces are barely tested. No measured case had a halogen, a precursor or a large ligand, or was on Mo or a compound. In all 26 whole reactions that were checked against tabulated enthalpies (of metal halides, carbonyls and RuO₄), all four methods put the way from the gaseous precursor to the film too far uphill, by a mean 1.6 to 1.9 eV a molecule (47% to 57% of the mean size). Their spread doesn't show this error, and how it's shared among the steps is unknown."], "members": [{"member": "CsCl-type RuSi(110)", "rev-vdW-DF2": -3.98, "r²SCAN+rVV10": -3.94, "optB88-vdW": -3.96, "RPBE": -2.7}, {"member": "Ru(0001)", "note": "In DFT 1 of its 2 starts didn't stay whole, and the lowest of those became RuF2* + F*, so this minimum may be a high and short-lived one, whose energy is no guide to how strongly the face binds it.", "rev-vdW-DF2": -4.57, "r²SCAN+rVV10": -4.55, "optB88-vdW": -4.53, "RPBE": -3.2}, {"member": "RuAl(100)", "note": "In DFT 1 of its 2 starts didn't stay whole, and the lowest of those became RuF2* + F*, so this minimum may be a high and short-lived one, whose energy is no guide to how strongly the face binds it.", "rev-vdW-DF2": -6.58, "r²SCAN+rVV10": -6.31, "optB88-vdW": -6.68, "RPBE": -5.61}, {"member": "RuAl(110)", "rev-vdW-DF2": -5.39, "r²SCAN+rVV10": -5.24, "optB88-vdW": -5.39, "RPBE": -4.05}], "agreement": {"margin": 0.05, "all methods but RPBE": {"on_each_member's_sign": {"agree": 4, "disagree": 0}, "on_each_pair's_order": {"agree": 6, "disagree": 0}}, "all methods": {"on_each_member's_sign": {"agree": 4, "disagree": 0}, "on_each_pair's_order": {"agree": 6, "disagree": 0}}, "r²SCAN+rVV10 against rev-vdW-DF2": {"on_each_member's_sign": {"agree": 4, "disagree": 0}, "on_each_pair's_order": {"agree": 6, "disagree": 0}, "mean_difference": 0.12, "mean_absolute_difference_as_percent_of_the_mean_size": 2.3, "mean_absolute_difference_in_changes_between_members_as_percent_of_their_mean_size": 10.0}, "optB88-vdW against rev-vdW-DF2": {"on_each_member's_sign": {"agree": 4, "disagree": 0}, "on_each_pair's_order": {"agree": 6, "disagree": 0}, "mean_difference": -0.01, "mean_absolute_difference_as_percent_of_the_mean_size": 0.8, "mean_absolute_difference_in_changes_between_members_as_percent_of_their_mean_size": 5.1}, "RPBE against rev-vdW-DF2": {"on_each_member's_sign": {"agree": 4, "disagree": 0}, "on_each_pair's_order": {"agree": 6, "disagree": 0}, "mean_difference": 1.24, "mean_absolute_difference_as_percent_of_the_mean_size": 24.2, "mean_absolute_difference_in_changes_between_members_as_percent_of_their_mean_size": 14.6}}}]}